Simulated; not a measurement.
{"formula": "ScRh2In", "space_group": "P4/mmm", "property": "Bader charges", "method": {"name": "r²SCAN, with Bader's analysis of the density", "program": "our DFT code", "known_error": "In our tests on over 100 crystals, our DFT code's and VASP's mean charges of an element differed by 0.01 e in the median, and by about 0.3 e at most, in perchlorates, where our DFT code's match a calculation with all the electrons."}, "notes": ["A Bader charge is not an oxidation state: in a salt it's usually smaller, and in an alloy it also counts how the atoms share the space.", "Our own script averages the atoms' charges, and gives any maximum of the density on a bond between two like atoms of a non-metal or metalloid to those atoms.", "Electrons between the atoms, as in an electride, count as an atom's unless the density has a maximum there."], "structure": {"cell": {"a": 4.387, "c": 3.389}, "sites": [["Sc", "1a", 0, 0, 0], ["Rh", "2e", 0, 0.5, 0.5], ["In", "1c", 0.5, 0.5, 0]], "relaxed_in": "r²SCAN", "starting_structure": "a calculated one from the Open Quantum Materials Database"}, "values": {"mean_charges_e": {"Sc": 1.6, "Rh": -1.01, "In": 0.42}, "mean_basin_volumes_Å3": {"Sc": 9.9, "Rh": 19.7, "In": 15.9}}, "ground_state": {"method": "r²SCAN", "program": "our DFT code", "energy_above_hull_meV_per_atom": 13, "magnetic_order": "none"}, "notes_on_the_results": {"notes": ["The remaining notes are on the crystal's structure and ground state.", "The crystal lies 13 meV per atom above another structure of this formula, one from the Materials Project in space group Fm-3m."]}, "run_times": {"this_property": ["Our DFT code, r²SCAN single point with Bader charges (4 atoms, 3,146 k-points): 17 s on 4 vCPUs (AMD EPYC)."]}}